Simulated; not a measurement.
{"title": "CH₄(g) + H* → CH₃* + H₂(g), at a surface C atom on H-covered 4H-SiC(000-1)", "sort": "exchange with a surface group", "process": "epitaxy on 4H-SiC from the vapour, or its doping, pretreatment or contamination", "equation": "CH₄(g) + H* → CH₃* + H₂(g)", "surface": "H-covered 4H-SiC(000-1): the face that ends in C. Each dangling bond bears H. The site is a surface C atom. In the equation, * marks a group on the surface.", "molecules": ["methane"], "series": [{"series": "exchange with a surface group, as the reaction changes (crystal: 4H-SiC; face: (000-1); cover of the other sites: H; at a surface C atom)", "what_changes": "the reaction", "here": "CH₄(g) + H* → CH₃* + H₂(g)"}, {"series": "exchange with a surface group, as the face changes (reaction: CH₄(g) + H* → CH₃* + H₂(g); crystal: 4H-SiC; cover of the other sites: H)", "what_changes": "the face", "here": "(000-1), at a surface C atom"}], "method": {"slab": "The slab has 8 atomic layers, and was built at the bulk's r²SCAN+rVV10 lattice constants. Its lowest two layers are held, as is the underside's ending of H. The top's reconstruction and cover were chosen, and weren't tested against others. For this record DFT relaxed all but the 36 held atoms of the slab's 120 (Si₄₈C₄₈H₂₄), in a periodic cell of 10.65 by 10.65 Å at 120° (0.98 nm²) that is 27.5 Å high. Any DFT that went into making the slab beforehand, as for its lattice constants, was done in our DFT code, another plane-wave PAW code.", "dft": "Plane-wave PAW DFT in VASP 6.6.1, with a cutoff of 500 eV, a 2×2 mesh of k-points shifted from Γ by 0.5 and 0.5 of a step, Gaussian smearing of 0.02 eV and a dipole correction. Each gas is one molecule in a box, at the same cutoff. The PAW datasets are VASP's C_GW_new, H_GW and Si, whose projectors are applied in real space on slabs. Structures were converged on r²SCAN+rVV10's own forces, to 0.03 eV/Å unless a doubt says otherwise, by our optimiser, in which a learned potential only chooses the next point. Each energy is then a single point from a fresh start, with its total moment held at a whole number. Where a closed shell on a slab had orbitals that polarise easily, or a narrow gap, a start with opposed moments was tried too, and a triplet if that won, if the gap was narrow or, in r²SCAN+rVV10, if one atom had filled and empty levels close together. A molecule with a small gap was tried at other total moments. Other methods began from r²SCAN+rVV10's moments, and on a slab kept an open shell's total. The lowest state is given, and that search can miss a lower one. The values in HSE06-D3(BJ), rev-vdW-DF2 and RPBE are such single points on r²SCAN+rVV10's structures, and not those methods' own minima or saddles. RPBE has no dispersion term, so can put a state that dispersion binds, as it does a large adsorbed molecule, far too high. Short launches in RPBE start each run, seed its spins, and print the charges of r²SCAN+rVV10's orbitals, which they then hold still. Their energies and forces, of which VASP can warn, aren't used.", "search": "Paths were searched with the potential PET-MAD (PET-MAD-S 1.6, learned from r²SCAN without spin), with D3(BJ) added. From 1 choice of reacting atoms it relaxed 99 poses with the bonds half made, tried to climb from 7 of them to saddles, and drove the bonds from 26 other starts, and found 2 paths, repeats included. 2 of the lowest paths were then tried in DFT. The record gives one that runs downhill from the gas if there is one, and otherwise the lowest, preferring those without side reactions. Each saddle has a negative curvature in DFT, and was followed down on both sides. A lower path, or another reaction altogether, may exist. Any barrier between the gas and the path's start wasn't searched for in DFT.", "clusters": "A value “on a cluster” is the slab's in HSE06-D3(BJ), plus the named method's less HSE06-D3(BJ)'s on C2H14Si3, which is cut from each structure around the reacting atoms, with H on its 9 cut bonds. A gas is its own cluster. Those runs are PySCF's, all-electron and scalar-relativistic (X2C), with density fitting and no counterpoise correction. The functionals are in x2c-TZVPPall with added diffuse functions, and the VV10 and rVV10 terms are evaluated on densities that were converged without them. CCSD(T) is on restricted Hartree–Fock orbitals in x2c-TZVPPall, with a frozen core, and without the empty natural orbitals that MP2 and HSE06 hardly fill. MP2 adds those orbitals and the step to x2c-QZVPPall with diffuse functions, without extrapolating. Whatever the cluster leaves out, such as most of a molecule's binding by dispersion, stays the hybrid's. As a test of the cut, the change from r²SCAN+rVV10 to HSE06-D3(BJ) in the reaction energy differs by 0.02 eV between cluster and slab, or 2% of that value. In six other cases, ωB97M-V's values on a cluster lay a mean 0.07 eV (6%) from its values on the whole slab in our DFT code, mostly binding more, and 0.19 eV (25%) for one adsorption.", "zero_point_terms": "They are harmonic, from the vibrations of 10 atoms at and around the reacting bonds, with all the others held. Each is for r²SCAN+rVV10's own states, and needn't suit a method whose value is between others. DFT's are from central differences of 0.03 Å, which soften the turning of an X–H, so that a free H₂'s or HF's reads up to about 200i cm⁻¹. "}, "known_errors": ["This sort of step hasn't been checked against measurements. Where 17 of our saddles' energies from the gas were set against experiments, mostly for small molecules on silicon and metals, r²SCAN+rVV10 was off by 0.38 eV on average (70% of their mean size), and too low in 16. On the same structures the error was 0.30 eV (55%) in rev-vdW-DF2, 0.28 eV (51%) in RPBE. These checks, and any counts of repeated searches, are from calculations in our DFT code, another code. On our DFT code's structures for 81 cases, VASP's barriers and energies differed from that code's by a mean 0.016 eV in r²SCAN+rVV10 (1.4% of their mean size), by 0.009 eV or less in HSE06-D3(BJ) and RPBE (under 1%), and by 0.031 eV in rev-vdW-DF2 (3%). In the 38 quickest of 64 cases that were repeated whole, r²SCAN+rVV10's values differed by a median 0.013 eV (1%). But three of those searches ended with another path or site, and had values up to fourfold, or 1.5 eV, apart.", "In 94 random steps of this kind, a second search with two to four times the tries found a path more than 0.1 eV lower, or one with no barrier, in 6, where barriers averaged 1.0 eV. Six slower ones hadn't ended, and neither search can find a mechanism that wasn't among its routes.", "In our DFT code, a finer k-mesh moved barriers and reaction energies by under 0.01 eV on average (under 1%), and by 0.17 eV at most.", "Energies are electronic ones, extrapolated to no smearing, with no zero-point, thermal or entropy terms and no spin–orbit coupling. They hold for this slab and coverage, and the slab's size wasn't varied for this case."], "reacting_bonds": {"site_and_mechanism": "the two bonds swap partners", "bonds_to_form": ["C121–C6", "H122–H119"], "bonds_to_break": ["C121–H122", "C6–H119"]}, "outcome": "One saddle was found on the path.", "values": [{"quantity": "barrier", "definition": "The energy of the saddle less that of the path's start.", "eV": null, "withheld_because": ["The single point of the saddle, whose energy is the one used, lies 0.36 eV below the run that made its structure, so the two are probably in different electronic states."]}, {"quantity": "saddle's energy from the gas", "definition": "The energy of the saddle less that of the reactants apart. It's negative where the saddle lies below the gas's level.", "eV": null, "withheld_because": ["The single point of the saddle, whose energy is the one used, lies 0.36 eV below the run that made its structure, so the two are probably in different electronic states."]}, {"quantity": "reverse barrier", "definition": "The energy of the saddle less that of the path's end.", "eV": null, "withheld_because": ["The single point of the saddle, whose energy is the one used, lies 0.36 eV below the run that made its structure, so the two are probably in different electronic states."]}, {"quantity": "largest rise", "definition": "Each method's own largest rise from one state to a later one, between the reactants and the products, among the states that it calculated. In r²SCAN+rVV10 it's from the path's start to the saddle.", "eV": null, "withheld_because": ["The single point of the saddle, whose energy is the one used, lies 0.36 eV below the run that made its structure, so the two are probably in different electronic states."]}, {"quantity": "adsorption energy", "definition": "The energy of the path's start less that of the reactants apart. It's negative where the gas binds, before it reacts. Only places near the reacting sites were searched.", "eV": {"r²SCAN+rVV10": -0.11, "CCSD(T) on a cluster": -0.13, "HSE06-D3(BJ)": -0.14, "rev-vdW-DF2": -0.12, "RPBE": 0.05, "ωB97M-V on a cluster": -0.13}, "agreement": "The slab's 3 methods with dispersion agree on the sign, and span 0.03 eV, or 27% of r²SCAN+rVV10's value. RPBE, without dispersion, has the opposite sign to r²SCAN+rVV10.", "zero_point_term_to_add_eV": {"r²SCAN+rVV10": 0.01}}, {"quantity": "reaction energy", "definition": "The energy of the products apart less that of the reactants apart. It's negative where the step releases energy. The surface after was relaxed from this path's end, and may not be in its lowest form.", "eV": {"r²SCAN+rVV10": 0.81, "CCSD(T) on a cluster": 0.77, "HSE06-D3(BJ)": 0.8, "rev-vdW-DF2": 0.67, "RPBE": 1.11, "ωB97M-V on a cluster": 0.79}, "agreement": "The slab's 3 methods with dispersion agree on the sign, and span 0.14 eV, or 17% of r²SCAN+rVV10's value. RPBE, without dispersion, has the same sign as r²SCAN+rVV10.", "zero_point_term_to_add_eV": {"r²SCAN+rVV10": -0.18}}, {"quantity": "reaction energy before anything leaves", "definition": "The energy of the path's end less that of the reactants apart.", "eV": {"r²SCAN+rVV10": 0.77, "CCSD(T) on a cluster": 0.72, "HSE06-D3(BJ)": 0.74, "rev-vdW-DF2": 0.62, "RPBE": 1.13, "ωB97M-V on a cluster": 0.74}, "agreement": "The slab's 3 methods with dispersion agree on the sign, and span 0.15 eV, or 19% of r²SCAN+rVV10's value. RPBE, without dispersion, has the same sign as r²SCAN+rVV10.", "zero_point_term_to_add_eV": {"r²SCAN+rVV10": -0.16}}, {"quantity": "desorption energy of what leaves", "definition": "The energy of the products apart less that of the path's end. It includes the surface's relaxation afterwards, and no barrier to it was searched for.", "eV": {"r²SCAN+rVV10": 0.04, "CCSD(T) on a cluster": 0.05, "HSE06-D3(BJ)": 0.06, "rev-vdW-DF2": 0.05, "RPBE": -0.01, "ωB97M-V on a cluster": 0.05}, "agreement": "The slab's 3 methods with dispersion agree on the sign, and span 0.02 eV.", "zero_point_term_to_add_eV": {"r²SCAN+rVV10": -0.02}}], "notes": ["No rate is given, since the barrier or the vibrations that were calculated don't support one.", "CCSD(T) on a cluster gave no energy for the saddle. A closed shell or a doublet on the cluster can't stand for the slab's spin.", "ωB97M-V on a cluster gave no energy for the saddle. A closed shell or a doublet on the cluster can't stand for the slab's spin.", "HSE06-D3(BJ)'s exact exchange is on VASP's coarser grid (PRECFOCK = Fast). "], "states": {"about": "All of these are r²SCAN+rVV10's, unless a key names another method. An atom's number is its place in the cell, and a bonded neighbour is any atom within about 1.3 times the sum of the covalent radii, which at a saddle can be a mere contact. Energies count from the surface before the step, with any arriving gas far away. An imaginary wavenumber is from DFT's curvature along a direction that the optimiser's model gave, so its size is roughly a lower limit. Stiff vibrations are the harmonic ones above 1300 cm⁻¹, of the atoms around the reacting bonds alone. An atom's moment is that within its Voronoi cell. A slab's gap and edges are those of the whole thin slab at its k-points, surface states and underside included, so they aren't the material's own. Those points omit Γ, so they can overstate even the slab's gap, and serve only to compare states. Where a molecule has no bound empty level, its LUMO is a state of its box. The dipole is the whole cell's, and is positive where its positive end is on top. Bader's charges are from VASP's smooth valence density, in basins that critic2 found, and in tests lay up to 0.23 e from those of our DFT code (about 6% of Si's, and 10% of H's). ", "in_order": [{"state": "the surface before the step", "is": "a minimum", "lengths_Å": {"C6–H119": 1.1}, "stiff_vibrations_per_cm": [2989], "bonded_neighbours_Å": {"C6": "H119 1.10, Si20 1.87, Si17 1.87, Si16 1.87", "H119": "C6 1.10"}, "bader_charges_e": {"C6": -2.11, "H119": 0.03}, "gap_eV": {"r²SCAN+rVV10": 3.24, "HSE06-D3(BJ)": 3.81}, "band_edges_from_the_vacuum_eV": {"r²SCAN+rVV10": {"highest_filled": -4.18, "lowest_empty": -0.94}, "HSE06-D3(BJ)": {"highest_filled": -4.56, "lowest_empty": -0.75}}, "dipole_e_Å": 1.11}, {"state": "the arriving gas", "is": "a molecule of CH₄", "lengths_Å": {"C121–H122": 1.09}, "bonded_neighbours_Å": {"C121": "H123 1.09, H124 1.09, H125 1.09, H122 1.09", "H122": "C121 1.09"}, "bader_charges_e": {"C121": -0.06, "H122": 0.01}, "homo_lumo_gap_eV": {"r²SCAN+rVV10": 9.68, "HSE06-D3(BJ)": 10.15}}, {"state": "the path's start", "is": "a minimum", "energy_eV": -0.11, "lengths_Å": {"C121–C6": 4.16, "H122–H119": 2.34, "C121–H122": 1.09, "C6–H119": 1.1}, "bonded_neighbours_Å": {"C6": "H119 1.10, Si20 1.87, Si17 1.87, Si16 1.87", "H119": "C6 1.10", "C121": "H125 1.09, H122 1.09, H123 1.09, H124 1.09", "H122": "C121 1.09"}, "bader_charges_e": {"C6": -2.11, "H119": 0.02, "C121": 0.07, "H122": -0.04, "sum over the atoms from the gas": 0.0}, "gap_eV": {"r²SCAN+rVV10": 3.24, "HSE06-D3(BJ)": 3.82}, "dipole_e_Å": 1.12}, {"state": "the saddle", "is": "a saddle", "lengths_Å": {"C121–C6": 2.96, "H122–H119": 0.81, "C121–H122": 2.09, "C6–H119": 1.8}, "angles_deg": {"H122–C121–C6": 58, "H119–C6–C121": 50, "C121–H122–H119": 93, "C6–H119–H122": 158}, "imaginary_wavenumber_per_cm": 708, "stiff_vibrations_per_cm": [1393, 1426, 3085, 3149, 3280, 3370], "bonded_neighbours_Å": {"C6": "Si16 1.85, Si17 1.85, Si20 1.85", "H119": "H122 0.81", "C121": "H124 1.07, H123 1.07, H125 1.09", "H122": "H119 0.81"}, "bader_charges_e": {"C6": -2.18, "H119": 0.05, "C121": -0.06, "H122": -0.07}, "moments_muB": {"cell": 0.0, "C121": 0.61, "C6": -0.53}, "gap_eV": {"r²SCAN+rVV10": 1.31, "HSE06-D3(BJ)": 1.94}, "dipole_e_Å": 1.0}, {"state": "the path's end", "is": "a minimum", "energy_eV": 0.77, "lengths_Å": {"C121–C6": 1.55, "H122–H119": 0.74, "C121–H122": 3.87, "C6–H119": 5.0}, "stiff_vibrations_per_cm": [1382, 1482, 1484, 2981, 3042, 3043, 4355], "bonded_neighbours_Å": {"C6": "C121 1.55, Si16 1.88, Si20 1.88, Si17 1.88", "H119": "H122 0.74", "C121": "H125 1.10, H123 1.10, H124 1.10, C6 1.55", "H122": "H119 0.74"}, "bader_charges_e": {"C6": -2.04, "H119": 0.01, "C121": 0.01, "H122": -0.01}, "gap_eV": {"r²SCAN+rVV10": 3.22, "HSE06-D3(BJ)": 3.8}, "dipole_e_Å": 1.08}, {"state": "the surface after the step", "is": "a minimum", "lengths_Å": {"C121–C6": 1.55}, "stiff_vibrations_per_cm": [1382, 1482, 1484, 2981, 3042, 3043], "bonded_neighbours_Å": {"C6": "C121 1.55, Si17 1.88, Si16 1.88, Si20 1.88", "C121": "H123 1.10, H125 1.10, H124 1.10, C6 1.55"}, "bader_charges_e": {"C6": -2.04, "C121": 0.01}, "gap_eV": {"r²SCAN+rVV10": 3.22, "HSE06-D3(BJ)": 3.8}, "band_edges_from_the_vacuum_eV": {"r²SCAN+rVV10": {"highest_filled": -4.23, "lowest_empty": -1.01}, "HSE06-D3(BJ)": {"highest_filled": -4.59, "lowest_empty": -0.79}}, "dipole_e_Å": 1.08}, {"state": "the leaving gas", "is": "a molecule of H₂", "lengths_Å": {"H122–H119": 0.74}, "stiff_vibrations_per_cm": [4381], "bonded_neighbours_Å": {"H119": "H122 0.74", "H122": "H119 0.74"}, "bader_charges_e": {"H119": 0.0, "H122": 0.0}, "homo_lumo_gap_eV": {"r²SCAN+rVV10": 10.85, "HSE06-D3(BJ)": 11.46}}]}, "structures": {"about": "Positions in Å of the reacting groups and the atoms that hold them, with the vacuum along +z. The slab is periodic in its plane, so two bonded atoms may be printed a cell apart. The minima and saddles are r²SCAN+rVV10's.", "the path's start": "C6 3.55 3.08 15.64; Si16 4.44 1.54 15.04; Si17 1.78 3.08 15.05; Si20 4.44 4.61 15.04; H119 3.56 3.08 16.74; C121 3.07 1.15 19.29; H122 2.73 1.91 18.59; H123 2.44 0.26 19.19; H124 4.10 0.88 19.06; H125 3.00 1.53 20.31", "the saddle": "C6 3.55 3.08 15.57; Si16 4.44 1.53 15.08; Si17 1.76 3.08 15.06; Si20 4.44 4.62 15.05; H119 3.16 3.85 17.15; C121 3.99 2.06 18.31; H122 3.11 3.93 17.96; H123 2.99 1.99 17.92; H124 4.67 2.80 17.93; H125 4.36 1.28 18.97", "the path's end": "C6 3.55 3.07 15.69; Si16 4.44 1.54 15.05; Si17 1.78 3.08 15.05; Si20 4.44 4.61 15.04; H119 2.04 6.66 18.82; C121 3.55 3.08 17.24; H122 2.10 6.05 19.25; H123 3.07 3.97 17.65; H124 4.57 3.05 17.65; H125 3.02 2.21 17.65"}, "run_times": ["relaxations with the learned potential PET-MAD and D3(BJ) (120 atoms): 32 s on 8 vCPUs (AMD EPYC).", "search for the step's paths with the learned potential PET-MAD and D3(BJ) (125 atoms): 7,691 s on 16 vCPUs (AMD EPYC).", "single points of a molecule or a capped cluster in HSE06-D3(BJ), ωB97M-V, r²SCAN+rVV10, in a triple-zeta basis, in PySCF, 6 runs (2 to 19 atoms): 6 to 95 s each on 8 vCPUs (AMD EPYC, Intel Xeon).", "CCSD(T) of a molecule or a capped cluster in a triple-zeta basis, with MP2 in a quadruple-zeta one, in PySCF, 6 runs (2 to 19 atoms): 4 to 134 s each on 8 vCPUs (AMD EPYC, Intel Xeon)."]}